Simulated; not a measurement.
{"pair": "Sr–Tl", "atomic_numbers": [38, 81], "series": ["Short-range repulsion between Sr and another atom", "Short-range repulsion between Tl and another atom"], "about": "The energy of two neutral atoms as they're pushed together, over that of the separate atoms in the same method. It sets how an ion scatters and slows in plasma etching, sputtering and implantation. Each value is that of the lowest electronic state found with the nuclei at rest. A real collision can be too fast to stay in that state, and can eject electrons, and in a solid the neighbours change the last few eV.", "method": "All-electron calculations in PySCF, spin-unrestricted, with scalar relativity (spin-free X2C), Gaussian nuclei, density fitting and no spin–orbit coupling. The basis is Dyall's uncontracted all-electron triple-zeta one, to which we added even-tempered diffuse functions, and d and f functions in its gaps. It has no counterpoise correction. Of the functionals, r²SCAN is the main one, and only ωB97M-V has a term for dispersion.", "search": "At each distance r²SCAN searched the spins and the numbers of filled σ, π, δ and φ orbitals, in the like double-zeta basis, with real orbitals and the symmetry C2v. It moved one electron at a time, tried the neighbouring distances' configurations and orbitals, and tried opposite spins on the two atoms. The other methods ranked up to twelve of its configurations within 2 eV of its lowest, in that basis. Its own lowest few and each of theirs were then run in the triple-zeta basis, where each method gives its lowest. They all start from r²SCAN's orbitals, so they can miss a state that it puts higher or lacks, as where Hartree–Fock would part the two spins further, or slide into another of the same symmetry. No solution's stability was tested, so one may be a saddle point, and too high. For each free atom, up to eight within 2 eV were run in every method. A d-block atom was also run from every high-spin filling of its s and d orbitals, and of their hybrids. Under about 100 eV, Hartree–Fock then made a like search of its own for the pair, and gives the lower of its two results. MP2 and CCSD(T) weren't run on that search's states.", "correlated_methods": "CCSD(T) is unrestricted MP2 in the triple-zeta basis, plus the difference between CCSD(T) and MP2 in the double-zeta one, without its highest empty orbitals. For the pair it's the lowest over the configurations that are lowest in r²SCAN, ωB97M-V or MP2. A run with an amplitude over 0.6 has broken down, and isn't counted, for the pair or for an atom. CCSD(T) also needs the same Hartree–Fock determinant in both bases. So under 100 eV it isn't given where a jump in the difference between their MP2 correlation energies suggests otherwise, as at about 0.2% of points. MP2 and CCSD(T) correlate the outer 23 of the 119 electrons, and are given only at distances where a gap still lies between those and the rest. In MP2 tests of four heavy pairs that freeze shallow shells, that raised the repulsion by up to 4% at 20 to 110 eV, and by up to 16% at a few eV.", "formulas": "ZBL, Kr–C and Molière aren't calculations of this pair. They're the general screened Coulomb formulas that simulators of sputtering and implantation use, with the last two on Firsov's screening length, as in SDTrimSP's manual (Mutzke et al., report IPP 2019-02).", "numerical_checks": "A sample of 89 pairs was searched again, about twice as widely. Atoms with open d shells are the hardest to search, and there is one such atom in 39 of those pairs, and two in 14. Of the sample's 1845 distances, the second search was over 0.05 eV lower at 5 (at worst by 0.08 eV, for Mg–La at 2.2 Å, or 4% of its energy of 2.11 eV), and the first at 4 (at worst by 0.12 eV, for Br–Zr at 2 Å, or 7.1% of its energy of -1.67 eV). At 24 test geometries of 12 pairs, a much finer grid, exact integrals on the same density, and dropping fewer nearly dependent functions each moved r²SCAN's repulsion by at most 0.004 eV, and at most 0.7%.", "lab_check": "This sort of pair hasn't been checked against measurements, which we have only for pairs of noble gases. Pairs of noble gases missed our check against 26 curves of 14 pairs, which were fitted to the scattering of fast beams between 1954 and 1974, and mostly come from one review (Leonas, Sov. Phys. Usp. 15, 266 (1973)). At the middles of those curves, from 0.4 to 78 eV, r²SCAN's closest approach is off by a mean 5.4% (the mark was 5%, the signed mean is +3.7% and the worst 13%), CCSD(T)'s by 5.4% and the ZBL formula's by 9.7%. In its changes between pairs, of a mean 0.61 Å, r²SCAN is off by 21% (the mark was a third), with the right sign in 219 of the 222 over 0.1 Å.", "doubts": ["All the methods lack spin–orbit coupling, which is strong in Tl. In rough tests of six pairs with W, Pt, Pb or Bi (smeared r²SCAN without spin, in the double-zeta basis), it raised the repulsion by 8 to 48% at 2 to 5 eV, and moved it by up to 5% near 35 eV, and by at most 0.6% over 200 eV. So the last few eV are probably too low, and the free atom's spin needn't be the real one's."], "free_atoms_in_r²SCAN": {"Sr": {"spin": 0, "highest_filled_level_eV": -3.58}, "Tl": {"spin": 1, "highest_filled_level_eV": -2.89}}, "energies_eV": [{"distance_Å": 0.35, "r²SCAN": 10437.1, "LDA": 10411.8, "PBE0": 10431.5, "ωB97M-V": 10437.3, "Hartree–Fock": 10455.3, "ZBL": 11249.9, "Kr–C": 10034.8, "Molière": 11514.8}, {"distance_Å": 0.4, "r²SCAN": 7202.1, "LDA": 7180.7, "PBE0": 7197.4, "ωB97M-V": 7202.4, "Hartree–Fock": 7216.4, "ZBL": 7728.0, "Kr–C": 6821.6, "Molière": 8189.1}, {"distance_Å": 0.45, "r²SCAN": 5058.4, "LDA": 5041.4, "PBE0": 5054.5, "ωB97M-V": 5059.0, "Hartree–Fock": 5069.2, "MP2": 5063.9, "CCSD(T)": 5065.1, "ZBL": 5459.7, "Kr–C": 4764.1, "Molière": 5945.5}, {"distance_Å": 0.5, "r²SCAN": 3604.9, "LDA": 3591.4, "PBE0": 3601.8, "ωB97M-V": 3605.5, "Hartree–Fock": 3611.9, "MP2": 3606.7, "CCSD(T)": 3607.9, "ZBL": 3945.6, "Kr–C": 3402.2, "Molière": 4382.6}, {"distance_Å": 0.6, "r²SCAN": 1969.5, "LDA": 1959.7, "PBE0": 1967.7, "ωB97M-V": 1970.2, "Hartree–Fock": 1975.8, "MP2": 1970.8, "CCSD(T)": 1971.8, "ZBL": 2172.1, "Kr–C": 1829.4, "Molière": 2459.6}, {"distance_Å": 0.7, "r²SCAN": 1159.0, "LDA": 1151.2, "PBE0": 1157.8, "ωB97M-V": 1159.6, "Hartree–Fock": 1165.5, "MP2": 1160.7, "CCSD(T)": 1161.7, "ZBL": 1260.6, "Kr–C": 1037.3, "Molière": 1422.8}, {"distance_Å": 0.8, "r²SCAN": 703.3, "LDA": 697.1, "PBE0": 702.4, "ωB97M-V": 704.0, "Hartree–Fock": 709.2, "MP2": 705.0, "CCSD(T)": 705.9, "ZBL": 761.0, "Kr–C": 610.9, "Molière": 840.7}, {"distance_Å": 0.9, "r²SCAN": 434.0, "LDA": 429.3, "PBE0": 433.5, "ωB97M-V": 434.7, "Hartree–Fock": 438.9, "MP2": 435.2, "CCSD(T)": 436.1, "ZBL": 474.0, "Kr–C": 369.8, "Molière": 504.7}, {"distance_Å": 1.0, "r²SCAN": 274.6, "LDA": 271.0, "PBE0": 274.4, "ωB97M-V": 275.3, "Hartree–Fock": 278.8, "MP2": 275.4, "CCSD(T)": 276.3, "ZBL": 303.2, "Kr–C": 228.3, "Molière": 306.8}, {"distance_Å": 1.1, "r²SCAN": 178.8, "LDA": 175.9, "PBE0": 178.7, "ωB97M-V": 179.5, "Hartree–Fock": 182.6, "MP2": 179.4, "CCSD(T)": 180.2, "ZBL": 198.4, "Kr–C": 143.1, "Molière": 188.4}, {"distance_Å": 1.2, "r²SCAN": 119.3, "LDA": 116.9, "PBE0": 119.3, "ωB97M-V": 120.0, "Hartree–Fock": 122.9, "MP2": 119.8, "CCSD(T)": 120.6, "ZBL": 132.6, "Kr–C": 90.72, "Molière": 116.7}, {"distance_Å": 1.3, "r²SCAN": 81.16, "LDA": 79.12, "PBE0": 81.25, "ωB97M-V": 81.85, "Hartree–Fock": 84.38, "MP2": 81.64, "CCSD(T)": 82.46, "ZBL": 90.3, "Kr–C": 58.03, "Molière": 72.75}, {"distance_Å": 1.4, "r²SCAN": 56.03, "LDA": 54.31, "PBE0": 56.21, "ωB97M-V": 56.74, "Hartree–Fock": 58.95, "MP2": 56.56, "CCSD(T)": 57.34, "ZBL": 62.55, "Kr–C": 37.38, "Molière": 45.63}, {"distance_Å": 1.5, "r²SCAN": 39.13, "LDA": 37.69, "PBE0": 39.39, "ωB97M-V": 39.87, "Hartree–Fock": 41.76, "MP2": 39.67, "CCSD(T)": 40.35, "ZBL": 44.01, "Kr–C": 24.23, "Molière": 28.77}, {"distance_Å": 1.6, "r²SCAN": 27.46, "LDA": 26.25, "PBE0": 27.77, "ωB97M-V": 28.35, "Hartree–Fock": 29.92, "MP2": 28.05, "CCSD(T)": 28.67, "ZBL": 31.39, "Kr–C": 15.78, "Molière": 18.22}, {"distance_Å": 1.8, "r²SCAN": 13.66, "LDA": 12.82, "PBE0": 14.03, "ωB97M-V": 14.54, "Hartree–Fock": 15.74, "MP2": 14.3, "CCSD(T)": 14.8, "ZBL": 16.56, "Kr–C": 6.772, "Molière": 7.39}, {"distance_Å": 2.0, "r²SCAN": 6.684, "LDA": 6.124, "PBE0": 7.076, "ωB97M-V": 7.532, "Hartree–Fock": 8.387, "MP2": 7.301, "CCSD(T)": 7.714, "ZBL": 9.081, "Kr–C": 2.945, "Molière": 3.035}, {"distance_Å": 2.2, "r²SCAN": 3.024, "LDA": 2.686, "PBE0": 3.426, "ωB97M-V": 3.854, "Hartree–Fock": 4.414, "MP2": 3.626, "CCSD(T)": 3.969, "ZBL": 5.127, "Kr–C": 1.294, "Molière": 1.259}, {"distance_Å": 2.4, "r²SCAN": 1.101, "LDA": 0.928, "PBE0": 1.505, "ωB97M-V": 1.924, "Hartree–Fock": 2.244, "MP2": 1.706, "CCSD(T)": 1.985, "ZBL": 2.959, "Kr–C": 0.573, "Molière": 0.527}, {"distance_Å": 2.6, "r²SCAN": 0.138, "LDA": 0.085, "PBE0": 0.541, "ωB97M-V": 0.964, "Hartree–Fock": 1.09, "MP2": 0.758, "CCSD(T)": 0.98, "ZBL": 1.735, "Kr–C": 0.256, "Molière": 0.222}, {"distance_Å": 2.8, "r²SCAN": -0.277, "LDA": -0.442, "PBE0": 0.072, "ωB97M-V": 0.315, "Hartree–Fock": 0.524, "MP2": 0.355, "CCSD(T)": 0.346, "ZBL": 1.03, "Kr–C": 0.115, "Molière": 0.094}, {"distance_Å": 3.0, "r²SCAN": -0.511, "LDA": -0.755, "PBE0": -0.321, "ωB97M-V": -0.079, "Hartree–Fock": 0.134, "MP2": 0.085, "CCSD(T)": -0.066, "ZBL": 0.618, "Kr–C": 0.052, "Molière": 0.04}], "closest_approach": {"about": "The turning point of a head-on collision with that energy in the centre-of-mass frame, by interpolating each method's energies.", "values": [{"energy_eV": 1, "distance_Å": {"r²SCAN": 2.415, "LDA": 2.388, "PBE0": 2.487, "ωB97M-V": 2.591, "Hartree–Fock": 2.624, "MP2": 2.531, "CCSD(T)": 2.595, "ZBL": 2.812, "Kr–C": 2.263, "Molière": 2.253}, "formulas'_errors_in_%_of_r²SCAN's_distance": {"ZBL": 16.4, "Kr–C": -6.3, "Molière": -6.7}, "of_the_methods_but_Hartree–Fock": {"spread_in_%_of_r²SCAN's_distance": 8.6, "against_ZBL": "all stop the atoms closer together"}}, {"energy_eV": 3, "distance_Å": {"r²SCAN": 2.202, "LDA": 2.175, "PBE0": 2.234, "ωB97M-V": 2.273, "Hartree–Fock": 2.316, "MP2": 2.252, "CCSD(T)": 2.282, "ZBL": 2.395, "Kr–C": 1.996, "Molière": 2.003}, "formulas'_errors_in_%_of_r²SCAN's_distance": {"ZBL": 8.8, "Kr–C": -9.4, "Molière": -9.1}, "of_the_methods_but_Hartree–Fock": {"spread_in_%_of_r²SCAN's_distance": 4.8, "against_ZBL": "all stop the atoms closer together"}}, {"energy_eV": 10, "distance_Å": {"r²SCAN": 1.889, "LDA": 1.868, "PBE0": 1.9, "ωB97M-V": 1.914, "Hartree–Fock": 1.944, "MP2": 1.907, "CCSD(T)": 1.92, "ZBL": 1.967, "Kr–C": 1.707, "Molière": 1.733}, "formulas'_errors_in_%_of_r²SCAN's_distance": {"ZBL": 4.2, "Kr–C": -9.6, "Molière": -8.3}, "of_the_methods_but_Hartree–Fock": {"spread_in_%_of_r²SCAN's_distance": 2.7, "against_ZBL": "all stop the atoms closer together"}}, {"energy_eV": 30, "distance_Å": {"r²SCAN": 1.575, "LDA": 1.563, "PBE0": 1.578, "ωB97M-V": 1.583, "Hartree–Fock": 1.599, "MP2": 1.581, "CCSD(T)": 1.587, "ZBL": 1.614, "Kr–C": 1.451, "Molière": 1.491}, "formulas'_errors_in_%_of_r²SCAN's_distance": {"ZBL": 2.5, "Kr–C": -7.9, "Molière": -5.3}, "of_the_methods_but_Hartree–Fock": {"spread_in_%_of_r²SCAN's_distance": 1.5, "against_ZBL": "all stop the atoms closer together"}}, {"energy_eV": 100, "distance_Å": {"r²SCAN": 1.245, "LDA": 1.24, "PBE0": 1.245, "ωB97M-V": 1.247, "Hartree–Fock": 1.254, "MP2": 1.247, "CCSD(T)": 1.249, "ZBL": 1.273, "Kr–C": 1.178, "Molière": 1.233}, "formulas'_errors_in_%_of_r²SCAN's_distance": {"ZBL": 2.2, "Kr–C": -5.4, "Molière": -1.0}, "of_the_methods_but_Hartree–Fock": {"spread_in_%_of_r²SCAN's_distance": 0.7, "against_ZBL": "all stop the atoms closer together"}}, {"energy_eV": 300, "distance_Å": {"r²SCAN": 0.98, "LDA": 0.977, "PBE0": 0.98, "ωB97M-V": 0.981, "Hartree–Fock": 0.983, "MP2": 0.981, "CCSD(T)": 0.981, "ZBL": 1.002, "Kr–C": 0.943, "Molière": 1.005}, "formulas'_errors_in_%_of_r²SCAN's_distance": {"ZBL": 2.3, "Kr–C": -3.8, "Molière": 2.5}, "of_the_methods_but_Hartree–Fock": {"spread_in_%_of_r²SCAN's_distance": 0.4, "against_ZBL": "all stop the atoms closer together"}}, {"energy_eV": 1000, "distance_Å": {"r²SCAN": 0.729, "LDA": 0.728, "PBE0": 0.729, "ωB97M-V": 0.729, "Hartree–Fock": 0.73, "MP2": 0.729, "CCSD(T)": 0.73, "ZBL": 0.745, "Kr–C": 0.707, "Molière": 0.767}, "formulas'_errors_in_%_of_r²SCAN's_distance": {"ZBL": 2.2, "Kr–C": -3.1, "Molière": 5.2}, "of_the_methods_but_Hartree–Fock": {"spread_in_%_of_r²SCAN's_distance": 0.3, "against_ZBL": "all stop the atoms closer together"}}, {"energy_eV": 3000, "distance_Å": {"r²SCAN": 0.529, "LDA": 0.528, "PBE0": 0.529, "ωB97M-V": 0.529, "Hartree–Fock": 0.529, "MP2": 0.529, "CCSD(T)": 0.529, "ZBL": 0.545, "Kr–C": 0.519, "Molière": 0.565}, "formulas'_errors_in_%_of_r²SCAN's_distance": {"ZBL": 3.0, "Kr–C": -1.8, "Molière": 6.8}, "of_the_methods_but_Hartree–Fock": {"spread_in_%_of_r²SCAN's_distance": 0.1, "against_ZBL": "all stop the atoms closer together"}}]}, "momentum_transfer_cross_section": {"about": "The classical scattering integral of 1 − cos θ over the impact area, at that energy in the centre-of-mass frame, by our own quadrature. A calculated curve counts only where it's positive, so the pair's attraction is left out. The nuclear stopping is the energy that the moving atom loses to one at rest, integrated over the impact area, and so is that area times half its loss in a head-on collision. It's for the elements' mean masses, and leaves out electronic stopping.", "values": [{"energy_eV": 100, "area_Å²": {"r²SCAN": 5.64, "LDA": 5.58, "PBE0": 5.64, "ωB97M-V": 5.65, "Hartree–Fock": 5.73, "MP2": 5.65, "CCSD(T)": 5.67, "ZBL": 5.85, "Kr–C": 4.94, "Molière": 5.34}, "formulas'_errors_in_%_of_r²SCAN's_area": {"ZBL": 3.8, "Kr–C": -12.4, "Molière": -5.4}, "nuclear_stopping": {"Sr on Tl": {"energy_in_the_laboratory_eV": 143, "eV_Å²": {"r²SCAN": 339.0, "ZBL": 351.0}}, "Tl on Sr": {"energy_in_the_laboratory_eV": 333, "eV_Å²": {"r²SCAN": 790.0, "ZBL": 820.0}}}}, {"energy_eV": 300, "area_Å²": {"r²SCAN": 3.54, "LDA": 3.52, "PBE0": 3.54, "ωB97M-V": 3.54, "Hartree–Fock": 3.57, "MP2": 3.54, "CCSD(T)": 3.55, "ZBL": 3.7, "Kr–C": 3.25, "Molière": 3.63}, "formulas'_errors_in_%_of_r²SCAN's_area": {"ZBL": 4.3, "Kr–C": -8.4, "Molière": 2.5}, "nuclear_stopping": {"Sr on Tl": {"energy_in_the_laboratory_eV": 429, "eV_Å²": {"r²SCAN": 638.0, "ZBL": 665.0}}, "Tl on Sr": {"energy_in_the_laboratory_eV": 1000, "eV_Å²": {"r²SCAN": 1490.0, "ZBL": 1550.0}}}}, {"energy_eV": 1000, "area_Å²": {"r²SCAN": 2.02, "LDA": 2.01, "PBE0": 2.02, "ωB97M-V": 2.02, "Hartree–Fock": 2.03, "MP2": 2.02, "CCSD(T)": 2.02, "ZBL": 2.1, "Kr–C": 1.89, "Molière": 2.2}, "formulas'_errors_in_%_of_r²SCAN's_area": {"ZBL": 4.2, "Kr–C": -6.5, "Molière": 8.8}, "nuclear_stopping": {"Sr on Tl": {"energy_in_the_laboratory_eV": 1429, "eV_Å²": {"r²SCAN": 1210.0, "ZBL": 1260.0}}, "Tl on Sr": {"energy_in_the_laboratory_eV": 3333, "eV_Å²": {"r²SCAN": 2830.0, "ZBL": 2940.0}}}}, {"energy_eV": 3000, "area_Å²": {"r²SCAN": 1.11, "LDA": 1.1, "PBE0": 1.1, "ωB97M-V": 1.11, "Hartree–Fock": 1.11, "MP2": 1.11, "CCSD(T)": 1.11, "ZBL": 1.17, "Kr–C": 1.06, "Molière": 1.25}, "formulas'_errors_in_%_of_r²SCAN's_area": {"ZBL": 5.5, "Kr–C": -4.3, "Molière": 13.5}, "nuclear_stopping": {"Sr on Tl": {"energy_in_the_laboratory_eV": 4286, "eV_Å²": {"r²SCAN": 1990.0, "ZBL": 2100.0}}, "Tl on Sr": {"energy_in_the_laboratory_eV": 9998, "eV_Å²": {"r²SCAN": 4640.0, "ZBL": 4900.0}}}}]}, "electronic_states": {"about": "In r²SCAN. The screening is the energy as a share of the bare nuclei's repulsion. The spin is the excess of electrons with one spin over those with the other, or 2S. Where S² is well over S(S + 1), the determinant mixes several spin states, and its spin needn't be the true ground state's. Other methods' spins are given where their lowest configuration's differs. A dipole is positive if the second atom's end is. The next configuration's energy is over the lowest's, and is given only where one that was run lies within 1 eV. It has to differ in its numbers of σ, π, δ or φ electrons, or of doubly filled orbitals.", "values": [{"distance_Å": 0.35, "screening": 0.0824, "electrons": "40 σ, 48 π, 24 δ, 7 φ", "spin": 1, "S²": 0.75, "highest_filled_level_eV": -3.7, "dipole_D": -1.6, "next_configuration_eV": 0.36, "starts_tried": 25}, {"distance_Å": 0.4, "screening": 0.065, "electrons": "42 σ, 48 π, 23 δ, 6 φ", "spin": 3, "S²": 3.76, "highest_filled_level_eV": -1.79, "dipole_D": -3.34, "spin_in_other_methods": {"Hartree–Fock": 5}, "next_configuration_eV": 0.29, "starts_tried": 26}, {"distance_Å": 0.45, "screening": 0.0514, "electrons": "42 σ, 50 π, 22 δ, 5 φ", "spin": 5, "S²": 8.76, "highest_filled_level_eV": -3.1, "dipole_D": -1.09, "starts_tried": 27}, {"distance_Å": 0.5, "screening": 0.0407, "electrons": "43 σ, 50 π, 22 δ, 4 φ", "spin": 5, "S²": 8.76, "highest_filled_level_eV": -3.62, "dipole_D": -1.55, "starts_tried": 24}, {"distance_Å": 0.6, "screening": 0.0267, "electrons": "43 σ, 50 π, 22 δ, 4 φ", "spin": 5, "S²": 8.76, "highest_filled_level_eV": -2.75, "dipole_D": -2.02, "spin_in_other_methods": {"LDA": 3, "PBE0": 3, "ωB97M-V": 3, "Hartree–Fock": 3, "MP2": 3, "CCSD(T)": 3}, "next_configuration_eV": 0.1, "starts_tried": 26}, {"distance_Å": 0.7, "screening": 0.0183, "electrons": "44 σ, 51 π, 20 δ, 4 φ", "spin": 1, "S²": 0.78, "highest_filled_level_eV": -3.32, "dipole_D": -6.45, "next_configuration_eV": 0.08, "starts_tried": 19}, {"distance_Å": 0.8, "screening": 0.0127, "electrons": "44 σ, 51 π, 20 δ, 4 φ", "spin": 1, "S²": 0.76, "highest_filled_level_eV": -3.14, "dipole_D": -5.82, "next_configuration_eV": 0.59, "starts_tried": 15}, {"distance_Å": 0.9, "screening": 0.00881, "electrons": "44 σ, 51 π, 20 δ, 4 φ", "spin": 1, "S²": 0.76, "highest_filled_level_eV": -3.05, "dipole_D": -5.77, "next_configuration_eV": 0.69, "starts_tried": 14}, {"distance_Å": 1.0, "screening": 0.0062, "electrons": "44 σ, 51 π, 20 δ, 4 φ", "spin": 1, "S²": 0.76, "highest_filled_level_eV": -3.04, "dipole_D": -6.12, "next_configuration_eV": 0.73, "starts_tried": 14}, {"distance_Å": 1.1, "screening": 0.00444, "electrons": "44 σ, 51 π, 20 δ, 4 φ", "spin": 1, "S²": 0.76, "highest_filled_level_eV": -3.02, "dipole_D": -6.67, "next_configuration_eV": 0.67, "starts_tried": 14}, {"distance_Å": 1.2, "screening": 0.00323, "electrons": "44 σ, 51 π, 20 δ, 4 φ", "spin": 1, "S²": 0.76, "highest_filled_level_eV": -2.97, "dipole_D": -7.27, "spin_in_other_methods": {"Hartree–Fock": 3}, "next_configuration_eV": 0.53, "starts_tried": 14}, {"distance_Å": 1.3, "screening": 0.00238, "electrons": "44 σ, 51 π, 20 δ, 4 φ", "spin": 1, "S²": 0.76, "highest_filled_level_eV": -2.88, "dipole_D": -7.8, "spin_in_other_methods": {"Hartree–Fock": 3}, "next_configuration_eV": 0.34, "starts_tried": 16}, {"distance_Å": 1.4, "screening": 0.00177, "electrons": "44 σ, 51 π, 20 δ, 4 φ", "spin": 1, "S²": 0.76, "highest_filled_level_eV": -2.77, "dipole_D": -8.21, "spin_in_other_methods": {"Hartree–Fock": 3}, "next_configuration_eV": 0.15, "starts_tried": 15}, {"distance_Å": 1.5, "screening": 0.00132, "electrons": "45 σ, 50 π, 20 δ, 4 φ", "spin": 3, "S²": 3.76, "highest_filled_level_eV": -3.34, "dipole_D": -1.84, "spin_in_other_methods": {"LDA": 1, "ωB97M-V": 1}, "next_configuration_eV": 0.02, "starts_tried": 16}, {"distance_Å": 1.6, "screening": 0.000991, "electrons": "45 σ, 50 π, 20 δ, 4 φ", "spin": 3, "S²": 3.76, "highest_filled_level_eV": -3.36, "dipole_D": -2.07, "spin_in_other_methods": {"ωB97M-V": 1}, "next_configuration_eV": 0.17, "starts_tried": 16}, {"distance_Å": 1.8, "screening": 0.000555, "electrons": "45 σ, 50 π, 20 δ, 4 φ", "spin": 3, "S²": 3.76, "highest_filled_level_eV": -3.39, "dipole_D": -2.24, "next_configuration_eV": 0.42, "starts_tried": 17}, {"distance_Å": 2.0, "screening": 0.000302, "electrons": "45 σ, 50 π, 20 δ, 4 φ", "spin": 3, "S²": 3.76, "highest_filled_level_eV": -3.43, "dipole_D": -2.34, "next_configuration_eV": 0.68, "starts_tried": 18}, {"distance_Å": 2.2, "screening": 0.00015, "electrons": "45 σ, 50 π, 20 δ, 4 φ", "spin": 3, "S²": 3.76, "highest_filled_level_eV": -3.51, "dipole_D": -2.75, "next_configuration_eV": 0.97, "starts_tried": 18}, {"distance_Å": 2.4, "screening": 5.96e-05, "electrons": "45 σ, 50 π, 20 δ, 4 φ", "spin": 3, "S²": 3.76, "highest_filled_level_eV": -3.58, "dipole_D": -3.47, "next_configuration_eV": 0.84, "starts_tried": 18}, {"distance_Å": 2.6, "screening": 8.11e-06, "electrons": "45 σ, 50 π, 20 δ, 4 φ", "spin": 3, "S²": 3.76, "highest_filled_level_eV": -3.35, "dipole_D": -4.22, "next_configuration_eV": 0.47, "starts_tried": 19}, {"distance_Å": 2.8, "screening": -1.75e-05, "electrons": "45 σ, 50 π, 20 δ, 4 φ", "spin": 3, "S²": 3.76, "highest_filled_level_eV": -3.17, "dipole_D": -4.86, "spin_in_other_methods": {"LDA": 1, "PBE0": 1, "ωB97M-V": 1, "CCSD(T)": 1}, "next_configuration_eV": 0.15, "starts_tried": 19}, {"distance_Å": 3.0, "screening": -3.46e-05, "electrons": "46 σ, 49 π, 20 δ, 4 φ", "spin": 1, "S²": 1.09, "highest_filled_level_eV": -3.33, "dipole_D": -2.12, "next_configuration_eV": 0.13, "starts_tried": 18}]}, "convergence_with_the_basis": [{"distance_Å": 0.5, "r²SCAN_eV": {"double_zeta": 3634.2, "triple_zeta": 3604.9, "quadruple_zeta": 3601.0}, "triple_over_quadruple_in_%": 0.1}, {"distance_Å": 1.0, "r²SCAN_eV": {"double_zeta": 277.4, "triple_zeta": 274.6, "quadruple_zeta": 273.5}, "triple_over_quadruple_in_%": 0.4}, {"distance_Å": 1.6, "r²SCAN_eV": {"double_zeta": 27.91, "triple_zeta": 27.46, "quadruple_zeta": 27.27}, "triple_over_quadruple_in_%": 0.7}, {"distance_Å": 2.2, "r²SCAN_eV": {"double_zeta": 3.066, "triple_zeta": 3.024, "quadruple_zeta": 2.973}, "triple_over_quadruple_in_%": 1.7}], "against_VASP": {"about": "How close VASP's PAW files can come. These are other runs than those above: r²SCAN without spin and with Fermi smearing of 0.3 eV, for the pair and its atoms, so that both codes treat spin and occupations alike. The values are free energies. VASP had its PBE-made files, a cubic box of 11 Å and the stated cutoff. Its error is against PySCF with all electrons, and includes those of its frozen cores, its overlapping spheres, its cutoff and its box, and that of PySCF's basis. The box's reached 3.5% in tests with Cs, at 3 eV. VASP's error is given as a percentage only where the all-electron repulsion is over 3 eV. A null is a run that didn't converge or finish, as VASP's may not where its spheres overlap far.", "values": [{"distance_Å": 1.1, "all_electrons_eV": 178.8, "VASP_eV": {"Sr_sv and Tl at 400 eV": 76.62, "Sr_sv and Tl_d at 400 eV": 153.4, "Sr_sv_GW and Tl_sv_GW at 900 eV": 208.1}, "error_in_%": {"Sr_sv and Tl at 400 eV": -57.2, "Sr_sv and Tl_d at 400 eV": -14.2, "Sr_sv_GW and Tl_sv_GW at 900 eV": 16.4}}, {"distance_Å": 1.2, "all_electrons_eV": 119.3, "VASP_eV": {"Sr_sv and Tl at 400 eV": 60.08, "Sr_sv and Tl_d at 400 eV": 110.6, "Sr_sv_GW and Tl_sv_GW at 900 eV": 137.7}, "error_in_%": {"Sr_sv and Tl at 400 eV": -49.7, "Sr_sv and Tl_d at 400 eV": -7.3, "Sr_sv_GW and Tl_sv_GW at 900 eV": 15.4}}, {"distance_Å": 1.3, "all_electrons_eV": 81.16, "VASP_eV": {"Sr_sv and Tl at 400 eV": 49.14, "Sr_sv and Tl_d at 400 eV": 81.58, "Sr_sv_GW and Tl_sv_GW at 900 eV": 90.78}, "error_in_%": {"Sr_sv and Tl at 400 eV": -39.5, "Sr_sv and Tl_d at 400 eV": 0.5, "Sr_sv_GW and Tl_sv_GW at 900 eV": 11.9}}, {"distance_Å": 1.4, "all_electrons_eV": 56.0, "VASP_eV": {"Sr_sv and Tl at 400 eV": 42.04, "Sr_sv and Tl_d at 400 eV": 59.46, "Sr_sv_GW and Tl_sv_GW at 900 eV": 60.26}, "error_in_%": {"Sr_sv and Tl at 400 eV": -24.9, "Sr_sv and Tl_d at 400 eV": 6.2, "Sr_sv_GW and Tl_sv_GW at 900 eV": 7.6}}, {"distance_Å": 1.5, "all_electrons_eV": 39.07, "VASP_eV": {"Sr_sv and Tl at 400 eV": 36.52, "Sr_sv and Tl_d at 400 eV": 42.44, "Sr_sv_GW and Tl_sv_GW at 900 eV": 40.63}, "error_in_%": {"Sr_sv and Tl at 400 eV": -6.5, "Sr_sv and Tl_d at 400 eV": 8.6, "Sr_sv_GW and Tl_sv_GW at 900 eV": 4.0}}, {"distance_Å": 1.6, "all_electrons_eV": 27.5, "VASP_eV": {"Sr_sv and Tl at 400 eV": 30.65, "Sr_sv and Tl_d at 400 eV": 29.87, "Sr_sv_GW and Tl_sv_GW at 900 eV": 27.93}, "error_in_%": {"Sr_sv and Tl at 400 eV": 11.5, "Sr_sv and Tl_d at 400 eV": 8.6, "Sr_sv_GW and Tl_sv_GW at 900 eV": 1.6}}, {"distance_Å": 1.8, "all_electrons_eV": 13.84, "VASP_eV": {"Sr_sv and Tl at 400 eV": 18.28, "Sr_sv and Tl_d at 400 eV": 14.68, "Sr_sv_GW and Tl_sv_GW at 900 eV": 13.84}, "error_in_%": {"Sr_sv and Tl at 400 eV": 32.0, "Sr_sv and Tl_d at 400 eV": 6.1, "Sr_sv_GW and Tl_sv_GW at 900 eV": 0.0}}, {"distance_Å": 2.0, "all_electrons_eV": 6.971, "VASP_eV": {"Sr_sv and Tl at 400 eV": 9.368, "Sr_sv and Tl_d at 400 eV": 7.281, "Sr_sv_GW and Tl_sv_GW at 900 eV": 6.985}, "error_in_%": {"Sr_sv and Tl at 400 eV": 34.4, "Sr_sv and Tl_d at 400 eV": 4.5, "Sr_sv_GW and Tl_sv_GW at 900 eV": 0.2}}, {"distance_Å": 2.2, "all_electrons_eV": 3.395, "VASP_eV": {"Sr_sv and Tl at 400 eV": 4.375, "Sr_sv and Tl_d at 400 eV": 3.531, "Sr_sv_GW and Tl_sv_GW at 900 eV": 3.421}, "error_in_%": {"Sr_sv and Tl at 400 eV": 28.9, "Sr_sv and Tl_d at 400 eV": 4.0, "Sr_sv_GW and Tl_sv_GW at 900 eV": 0.8}}, {"distance_Å": 2.4, "all_electrons_eV": 1.484, "VASP_eV": {"Sr_sv and Tl at 400 eV": 1.838, "Sr_sv and Tl_d at 400 eV": 1.559, "Sr_sv_GW and Tl_sv_GW at 900 eV": 1.518}}]}, "run_times": ["a free atom's levels in PySCF, in r²SCAN and then Hartree–Fock, to choose its frozen core, 2 runs (1 atoms): 3 to 9 s each on 16 vCPUs (AMD EPYC).", "all-electron runs of a free atom in PySCF: a search of its configurations in r²SCAN, and then LDA, PBE0, ωB97M-V, Hartree–Fock, MP2 and CCSD(T), 2 runs (1 atoms): 34 to 54 s each on 16 vCPUs (AMD EPYC).", "all-electron runs of the pair at each distance in PySCF: a search of its configurations in r²SCAN, and then LDA, PBE0, ωB97M-V, Hartree–Fock, MP2 and CCSD(T) (2 atoms): 7,185 s on 32 vCPUs (AMD EPYC).", "a search of the pair's configurations, in all-electron Hartree–Fock in PySCF (2 atoms): 6,082 s on 32 vCPUs (AMD EPYC).", "all-electron r²SCAN single points without spin in PySCF, of the pair and its atoms (2 atoms): 354 s on 16 vCPUs (AMD EPYC)."]}